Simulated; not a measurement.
{"formula": "MgHgSe2", "space_group": "Cm", "property": "refractive index and optical absorption", "method": {"name": "r²SCAN+rVV10 by independent particles, moved to HSE06's gap, without excitons, local fields, phonons or spin–orbit coupling", "program": "dft", "known_error": "In our tests on 54 crystals with direct gaps over 1.2 eV, it missed the refractive index measured below the gap by 3% on average, while Abbe numbers were about a quarter too high, and absorption near the edge was often only half the measured."}, "notes": ["If p, d or f levels of Hg form a band edge, spin–orbit coupling mixes them, which can shrink the spread between polarisations.", "The onsets share the error of HSE06's gap. In our tests on 150 semiconductors to which it gave 1 to 4 eV, HSE06 missed the measured gap by 0.3 eV on average, and was up to about 1 eV too narrow in ionic ones.", "The remaining notes are on the crystal's structure and ground state.", "Without spin–orbit coupling, a narrow gap in r²SCAN+rVV10 of a compound of Sb, Te, Hg or Tl can be too wide as well as too narrow."], "caution": "Some of these results are doubtful; see the notes after them.", "structure": {"cell": {"a": 14.17, "b": 4.289, "c": 7.339, "beta": 100.29}, "sites": [["Mg", "2a", 0, 0, 0], ["Mg", "2a", 0.2525, 0, 0.7483], ["Hg", "2a", 0.5027, 0, 0.5032], ["Hg", "2a", 0.75, 0, 0.2372], ["Se", "2a", 0.0693, 0, 0.7], ["Se", "2a", 0.3118, 0, 0.4379], ["Se", "2a", 0.5585, 0, 0.1754], ["Se", "2a", 0.8164, 0, 0.9197]], "relaxed_in": "r²SCAN+rVV10", "starting_structure": "a calculated one from the Alexandria database"}, "values": {"refractive_index_at_long_wavelengths": 2.54, "electronic_permittivity": 6.44, "refractive_index_at_589_nm": 2.82, "refractive_index_at_589_nm_by_polarisation": {"at 27° from a": 2.79, "at 37° from c": 2.83, "along b": 2.86}, "birefringence_at_long_wavelengths": 0.044, "birefringence_at_589_nm": 0.075, "abbe_number": null, "onset_of_direct_absorption_at_1_per_μm_eV": 1.59, "onset_above_band_gap_eV": 0.09, "onset_of_direct_absorption_at_10_per_μm_eV": 2.52, "direct_absorption_at_589_nm_per_μm": 6.1, "efficiency_of_an_ideal_solar_cell_0.5_μm_thick_by_direct_absorption_percent": 29.2}, "ground_state": {"method": "r²SCAN+rVV10", "program": "dft", "energy_above_hull_meV_per_atom": 35, "magnetic_order": "none"}, "notes_on_the_results": {"notes": ["Every transition is moved up by 0.47 eV, which makes the least direct gap 1.50 eV, as in HSE06. That is also its band gap.", "The transition across r²SCAN+rVV10's least direct gap, at Γ, is allowed: its Kane energy 2|p|²/m is 2.89 eV, as a mean over polarisations. Another strong transition lies only 0.13 eV higher, and isn't counted.", "Some polarisation reaches 1 per μm at 1.51 eV, and at 1.67 eV all of them do, a spread of 0.16 eV. The first polarisation lies along b and the last at 47° from c, 90° apart.", "Up to 8 eV, the mean ε₂, smoothed, has peaks of 6.5 at 3.7 eV and 7.7 at 6.5 eV.", "Light of 589 nm lies above the direct gap, so the index there is the real part of a complex one, which we haven't tested and which can change fast with the wavelength. The mean index rises by 0.0890 from 656 to 486 nm, for an Abbe number of 20.5, which doesn't count, since the crystal absorbs at or near those wavelengths.", "Sunlight (AM1.5G) offers 29.0 mA/cm² above the band gap of 1.50 eV, of which a film 500 nm thick on a mirror, with no reflection at its front, absorbs 26.5. With only the radiative loss of a perfect absorber with that gap, a film's efficiency would be 29.2%.", "Spin–orbit coupling, which is left out, narrows the least direct gap by 0.09 eV, and may move the onsets by as much."]}, "run_times": {"this_property": ["HSE06 single point with band energies (8 atoms, 80 k-points, bands at 2 k-points): 48 s on 16 vCPUs (AMD EPYC).", "r²SCAN+rVV10 single point with independent-particle optics, 2 runs (8 atoms, 80 k-points): 46 s (1 k-point for the optics, 13 empty bands) and 11 min (40 empty bands) on 4 vCPUs (AMD EPYC).", "Together these used 60 vCPU-minutes."]}}